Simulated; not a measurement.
{"step": "TaH(CH3)3Cl* + H* → Ta(CH3)3Cl* + H2*", "face": "Al₃Ta(110)", "about": "Part of a network of reactions for the thermal atomic layer deposition of Al3Ta on itself. The slab was cut from the crystal at rev-vdW-DF2's lattice (a = 3.846, c = 8.550 Å), and is 8.1 Å thick, with its lowest 57% of atoms held and Al outermost. In rev-vdW-DF2 it had the lowest surface energy of 23 endings of 9 low-index faces that aren't polar, each in its smallest cell, at chemical potentials midway between those of the film's equilibria with its two neighbouring solids. In rev-vdW-DF2's tests of this slab with Cl, CO and an adatom, a finer k-mesh than the energies' moved an energy of adsorption by up to 0.01 eV (0.7%), a wider cell (where the site was the same) by 0.01 eV (0.6%), and more held layers by 0.04 eV (2.3%), where the percentages are of those energies' mean size.", "method": "Plane-wave PAW DFT in our DFT code. rev-vdW-DF2 made the structures and vibrations, from starts that learned potentials proposed, and r²SCAN+rVV10, optB88-vdW and RPBE are single points on those structures. optB88-vdW is close kin to rev-vdW-DF2, so their agreement shows little, and RPBE has no dispersion, so it binds large fragments too weakly. A star marks what is adsorbed. Each fragment is alone in its cell on a clean face, where a film that grows is crowded and rough. Energies are electronic, with no zero-point energy unless they say so. The slab is Al66Ta18, with its lowest 48 atoms held, in a cell of 1.40 nm² by 27.5 Å, with a dipole correction. Its k-mesh is 2×2 shifted for structures and 3×3 for energies, which are extrapolated from a Gaussian smearing of 0.2 eV. Each energy had a search for lower electronic states. rev-vdW-DF2's also tested for a magnet, and the other methods have spin only where it found one. Wavenumbers are with the slab held still, so by the reduced mass the stretch of a bond to one of its atoms is too low, by up to about half where that atom is much the lighter. Reactants and products are each at their lowest found, and apart, from runs that aren't among those timed here. For a metal complex that any cycle doses, a whole silane, H2, O2, O3 and N2O, that is only among the forms in which it lands from the gas. Atoms count as bonded within 1.22 times the sum of their covalent radii plus 0.1 Å, and hollows of different stacking aren't told apart.", "search": "The learned potential PET-MAD began 18 scans and 40 guesses with the bonds half made, and refined the lowest, which it also tried at 24 other places. Another learned potential climbed from 32 copies of the lowest tops. DFT tried 4 of the lowest paths, and a lower one may exist. Moves between sites and conformers are taken to be faster than the step. One calculator jumped between all these structures, which is the likely cause of any warning on its trajectory's energy.", "known_errors": ["Against 15 barriers of small molecules on Ru, Rh, Ir and NiAl, derived from measurements (three are those of functionals that match molecular beams, one of them RPBE), the mean absolute error was 0.41 eV (46% of the mean size) in rev-vdW-DF2, 0.50 (55%) in r²SCAN+rVV10, 0.35 (39%) in optB88-vdW and 0.16 (18%) in RPBE. On average rev-vdW-DF2 put the 7 from the gas 0.56 eV (77%) too low, the 5 splittings on the surface 0.29 eV (31%) too low and the 3 recombinations 0.28 eV (22%) too high. In rev-vdW-DF2, 29 differences between them of over 0.2 eV (0.87 on average) were 58% off, and 86% had the right sign. So rev-vdW-DF2 missed our pass mark (0.2 eV and 25%, with differences under 50% off and 85% right in sign). RPBE met it. Trends between faces are barely tested. No measured case had a halogen, a precursor or a large ligand, or was on Mo or a silicide.", "In all 26 whole reactions that were checked against tabulated enthalpies (of metal halides, carbonyls and RuO₄), all four methods put the way from the gaseous precursor to the film too far uphill, by a mean 1.6 to 1.9 eV a molecule (47% to 57% of the mean size). Their spread doesn't show this error, and how it's shared among the steps is unknown.", "A random 162 steps were searched again on PET-MAD alone, about three times as hard and from another seed. In rev-vdW-DF2 its top was over 0.1 eV lower (about 14% of a typical barrier) in 24, and that much higher in 11. Only 10 of the lower ones were converged saddles that lead to the products, and those were at most 0.5 eV lower.", "As a test of the program alone, VASP made r²SCAN+rVV10 single points on the same structures for 1099 steps of smaller fragments without spin. Its barriers differed from our DFT code's by a mean 0.004 eV (0.6% of their mean size), and by at most 0.03."], "outcome": "The top is a saddle that was converged on DFT's forces, with a negative curvature along its mode. DFT relaxations from its two sides gave the structures before and after it. Those could stop at 0.05 eV/Å, so either may be a shelf and no true minimum. It's the highest point of a path of several stages, not all of which DFT followed.", "top_above_the_reactants_eV": {"rev-vdW-DF2": 0.84, "r²SCAN+rVV10": 0.94, "optB88-vdW": 0.87, "RPBE": 0.82, "range": "0.12 eV, 14% of their mean size (0.10 eV without RPBE)"}, "reaction_energy_eV": {"rev-vdW-DF2": 0.01, "r²SCAN+rVV10": 0.1, "optB88-vdW": 0.04, "RPBE": -0.14, "range": "0.24 eV, of values near zero (0.09 eV without RPBE)", "signs": "differ, but only by RPBE's"}, "rates": {"about": "By transition-state theory, at kT/h over the highest in free energy of the top and the two sides, with no tunnelling, diffusion or count of equivalent paths. Where two fragments meet, a constant is per site, and is to be multiplied by both coverages. The adsorbate's atoms vibrate harmonically on a rigid slab, with imaginary modes and those under 50 cm⁻¹ raised to that, which understates the entropy of what is loosely bound.", "°C": [200, 300, 400], "forward": {"rev-vdW-DF2_zero_point_change_to_the_top_eV": 0.03, "rev-vdW-DF2_prefactor_over_the_top_at_300_°C_per_s": "6.4e+12", "log10_rate_constant_per_s": {"rev-vdW-DF2": [3.5, 5.2, 6.4], "r²SCAN+rVV10": [2.4, 4.3, 5.6], "optB88-vdW": [3.1, 4.9, 6.1], "RPBE": [3.6, 5.3, 6.5], "range": [1.2, 1.0, 0.9], "range_without_RPBE": [1.1, 0.9, 0.8]}}, "backward": {"rev-vdW-DF2_zero_point_change_to_the_top_eV": 0.14, "rev-vdW-DF2_prefactor_over_the_top_at_300_°C_per_s": "7.2e+09", "log10_rate_constant_per_s": {"rev-vdW-DF2": [-0.2, 1.4, 2.5], "r²SCAN+rVV10": [-0.4, 1.3, 2.4], "optB88-vdW": [-0.2, 1.4, 2.5], "RPBE": [-1.8, 0.1, 1.4], "range": [1.6, 1.3, 1.1], "range_without_RPBE": [0.2, 0.1, 0.1]}}}, "in_rev-vdW-DF2": {"apart": {"TaH(CH3)3Cl*": "Ta to 4 Al and 1 Ta; C to 1 Al (×2); Cl to 1 Al; H to 1 Al", "H*": "H to 2 Al", "Ta(CH3)3Cl*": "Ta to 4 Al and 1 Ta; C to 1 Al (×3); Cl to 1 Al", "H2*": "no bond to the slab"}, "along_the_path": {"before": {"eV_against_the_top_on_the_structures_mesh": -0.02, "parting_Ta1–H15_Å": 1.97, "forming_H15–H16_Å": 0.85, "bonded": "Ta to 4 Al and 1 Ta; C to 1 Al (×2); Cl to 1 Al"}, "top": {"eV_against_the_top_on_the_structures_mesh": 0.0, "parting_Ta1–H15_Å": 2.19, "forming_H15–H16_Å": 0.79, "bonded": "Ta to 4 Al and 1 Ta; C to 1 Al (×2); Cl to 1 Al"}, "after": {"eV_against_the_top_on_the_structures_mesh": -0.84, "parting_Ta1–H15_Å": 4.79, "forming_H15–H16_Å": 0.75, "bonded": "Ta to 4 Al and 1 Ta; C to 1 Al (×3); Cl to 1 Al"}}, "at_the_top": {"bonds_to_the_slab_Å": {"Ta1–Ta(s)": [2.75], "Ta1–Al(s)": [2.77, 2.85, 2.88, 3.12], "C6–Al(s)": [2.1], "C10–Al(s)": [2.17], "Cl14–Al(s)": [2.36]}, "own_bonds_Å": {"Ta1–C2": 2.31, "Ta1–C6": 2.56, "Ta1–C10": 2.48, "Ta1–Cl14": 2.67, "Ta1–H15": 2.19}, "bader_charge_e": -1.71, "bader_charges_e": {"Ta1": 1.0, "C2": -0.41, "C6": -0.7, "C10": -0.7, "Cl14": -0.77}, "work_function_eV": {"clean": 4.01, "with_it": 3.92}, "d_band_centre_of_the_bonded_atoms_when_clean_eV": 0.47, "largest_move_of_a_slab_atom_Å": 0.18, "wavenumbers_cm-1": "279i 69 70 94 128 134 155 188 213 241 245 253 288 310 328 344 364 388 404 446 511 559 606 667 682 700 728 796 930 1184 1193 1212 1347 1375 1381 1393 1400 1412 2851 2885 2894 2931 2939 2969 2975 2980 2999 3566", "structure_Å": "Ta1 0.00 0.00 1.52; C2 -2.17 0.37 2.22; H3 -2.53 1.41 2.32; H4 -2.93 -0.19 1.66; H5 -2.18 -0.03 3.25; C6 -1.10 -2.18 2.28; H7 -2.17 -2.24 2.55; H8 -0.64 -3.18 2.38; H9 -0.63 -1.59 3.09; C10 2.00 1.30 2.18; H11 2.98 0.85 1.98; H12 1.70 0.88 3.15; H13 2.14 2.38 2.40; Cl14 1.88 -1.70 2.38; H15 -0.33 1.74 2.81; H16 -0.24 1.24 3.42; Ta(s) 0.22 -0.15 -1.21; Al(s) 1.64 -2.24 0.10; Al(s) -1.15 2.10 0.13; Al(s) -1.16 -2.27 0.18; Al(s) 1.55 1.97 0.17"}}, "run_times": ["a search for a fragment's poses with the learned potential PET-MAD (99 atoms): 977 s on 16 vCPUs (AMD EPYC).", "a search for a step's saddles with the learned potential PET-MAD (100 atoms): 2,161 s on 16 vCPUs (Intel Xeon).", "rev-vdW-DF2 search for a saddle and its ends in our DFT code, with the learned potential PET-MAD choosing the steps, 2 runs (100 atoms): 858 to 1,263 s each on 16 vCPUs (AMD EPYC).", "rev-vdW-DF2 relaxation of a slab in our DFT code (84 atoms): 35 s on 16 vCPUs (AMD EPYC).", "rev-vdW-DF2 single point on a slab in our DFT code, with a search for lower electronic states, 3 runs (84 to 100 atoms): 17 to 472 s each on 16 vCPUs (AMD EPYC).", "r²SCAN+rVV10 single point on a slab in our DFT code, with a search for lower electronic states, 2 runs (84 to 100 atoms): 101 to 169 s each on 16 vCPUs (AMD EPYC).", "optB88-vdW single point on a slab in our DFT code, with a search for lower electronic states, 2 runs (84 to 100 atoms): 38 to 95 s each on 16 vCPUs (AMD EPYC).", "RPBE single point on a slab in our DFT code, with a search for lower electronic states, 2 runs (84 to 100 atoms): 43 to 50 s each on 16 vCPUs (AMD EPYC).", "searches for saddles and their ends with a learned potential, and not DFT (100 atoms): 26 s on one shared H100.", "rev-vdW-DF2 force constants of an adsorbate by finite differences in our DFT code, 3 runs (100 atoms): 512 to 1,003 s each on 16 vCPUs (AMD EPYC)."]}